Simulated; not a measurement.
{"formula": "LiTl2AgTe2", "space_group": "Ibam", "property": "orbital make-up of the electronic states", "method": {"name": "r²SCAN+rVV10, with Löwdin's projections of the states", "program": "our DFT code", "known_error": "In our tests on 61 crystals, our DFT code and VASP agreed within 0.05 eV on a centre and 1 point on a share nine times in ten, but another choice of orbitals often changes a share by 10 to 60% of itself, and typically moves a centre by 0.1 eV, or by 0.3 for an early metal's d and 0.7 for a metal's p."}, "notes": ["Our DFT code projects the states on free atoms' orbitals, made orthogonal by Löwdin's method, and our own script averages over energy, so counts and shares are approximate.", "A shell's centre is the mean energy of the middle 80% of its filled states, over all its element's atoms, and its marks are the means around their 10% and 90% points. Its count includes its share of the bonds, so a formally empty shell has one too.", "Energies are from the valence-band top, and states are counted down to −12 eV, or −17 for Tl 6s, Tl 6p, Te 5s and Te 5p. A shell may have gaps between its marks, so its centre is a mean and needn't be a level. Weight in a distant band can pull a mark far out, and the centre too.", "The shares of the highest filled and the lowest empty state are means over any states that are degenerate with them. Those within 0.3 eV can differ, since a flatter band nearby can outweigh that state.", "The rest of the states lies in shells that aren't named, such as most elements' outer s, or in no orbital, as between the atoms. Most metals' empty p shells aren't projected on, so their neighbours' counts and shares take in part of that weight.", "These states are calculated without spin–orbit coupling, which would split Te 5p and Tl 6p.", "The remaining notes are on the crystal's structure and ground state.", "r²SCAN+rVV10 puts Cu's and Ag's filled d levels too high, so such a compound's gap is typically 0.6 to 1.1 eV too narrow, and can close.", "With spin–orbit coupling a gap in r²SCAN+rVV10 is usually too narrow, so it needn't be nearer the real one than the gap without."], "structure": {"cell": {"a": 6.598, "b": 15.728, "c": 6.585}, "sites": [["Li", "4a", 0, 0, 0.25], ["Tl", "8j", 0.2333, 0.3289, 0], ["Ag", "4b", 0.5, 0, 0.25], ["Te", "8j", 0.2386, 0.1047, 0]], "relaxed_in": "r²SCAN+rVV10", "starting_structure": "a calculated one from the Alexandria database"}, "values": {"filled_shells": {"Tl 6s": {"electrons_per_atom": 1.9, "centre_eV": -5.02, "lower_mark_eV": -6.3, "upper_mark_eV": -1.2}, "Tl 6p": {"electrons_per_atom": 1.1, "centre_eV": null, "lower_mark_eV": null, "upper_mark_eV": -1.0}, "Ag 4d": {"electrons_per_atom": 9.9, "centre_eV": -4.04, "lower_mark_eV": -4.6, "upper_mark_eV": -2.7}, "Te 5s": {"electrons_per_atom": 1.8, "centre_eV": -10.73, "lower_mark_eV": -11.6, "upper_mark_eV": -7.7}, "Te 5p": {"electrons_per_atom": 4.7, "centre_eV": -2.03, "lower_mark_eV": -5.0, "upper_mark_eV": -0.5}}, "shares_within_0.3_eV_of_the_valence_band_top_percent": {"Te 5p": 73, "Tl 6s": 13, "Ag 4d": 6, "Tl 6p": 3, "Te 5s": 1, "the rest": 3}, "shares_within_0.3_eV_of_the_conduction_band_bottom_percent": {"Tl 6p": 76, "Te 5s": 6, "Te 5p": 6, "Tl 6s": 2, "Ag 4d": 1, "the rest": 8}, "shares_of_the_highest_filled_state_percent": {"Te 5p": 74, "Tl 6s": 17, "Ag 4d": 5, "Tl 6p": 1, "the rest": 3}, "shares_of_the_lowest_empty_state_percent": {"Tl 6p": 79, "Te 5s": 7, "Te 5p": 4, "Ag 4d": 1, "Tl 6s": 1, "the rest": 8}}, "ground_state": {"method": "r²SCAN+rVV10", "program": "our DFT code", "energy_above_hull_meV_per_atom": 21, "magnetic_order": "none"}, "notes_on_the_results": {"notes": ["Part of Tl 6p lies far down, among the s bands, which pull its lower mark down to −10.5 eV, and can pull its centre too, which comes out at −3.52 eV, so neither is given as a value."]}, "run_times": {"this_property": ["Our DFT code, r²SCAN+rVV10 single point with density of states (12 atoms, 5×5×5 k-mesh, 9×9×9 k-mesh for the density of states): 21 s on 16 vCPUs (AMD EPYC)."]}}